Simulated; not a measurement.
{"formula": "ScZr4Ru", "space_group": "C2/m", "property": "Bader charges", "method": {"name": "r²SCAN, with Bader's analysis of the density", "program": "our DFT code", "known_error": "In our tests on over 100 crystals, our DFT code's and VASP's mean charges of an element differed by 0.01 e in the median, and by about 0.3 e at most, in perchlorates, where our DFT code's match a calculation with all the electrons."}, "notes": ["Sites are numbered by element in the order of the structure's list, and are given only where an element's atoms differ by 0.05 e or more.", "A Bader charge is not an oxidation state: in a salt it's usually smaller, and in an alloy it also counts how the atoms share the space.", "Our own script averages the atoms' charges, and gives any maximum of the density on a bond between two like atoms of a non-metal or metalloid to those atoms.", "Electrons between the atoms, as in an electride, count as an atom's unless the density has a maximum there."], "values": {"mean_charges_e": {"Sc": 1.34, "Zr": 0.3, "Ru": -2.52}, "charges_of_unlike_sites_e": {"Zr1": -0.09, "Zr2": 0.68}, "mean_basin_volumes_Å3": {"Sc": 12.7, "Zr": 21.1, "Ru": 29.8}}, "structure": {"cell": {"a": 10.438, "b": 4.858, "c": 6.054, "beta": 124.12}, "sites": [["Sc", "2a", 0, 0, 0], ["Zr", "4i", 0.2882, 0, 0.6449], ["Zr", "4i", 0.3552, 0, 0.1974], ["Ru", "2c", 0, 0, 0.5]], "relaxed_in": "r²SCAN", "starting_structure": "a calculated one from the Alexandria database"}, "ground_state": {"method": "r²SCAN", "program": "our DFT code", "energy_above_hull_meV_per_atom": 55, "magnetic_order": "none"}, "run_times": {"this_property": ["Our DFT code, r²SCAN single point with Bader charges (6 atoms, 640 k-points): 34 s on 4 vCPUs (AMD EPYC)."]}}